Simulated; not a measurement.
{"formula": "C", "space_group": "Fd-3m", "property": "a dopant's or impurity's charge states, levels and formation energy", "of": {"defect": "Sc on C's site"}, "series": ["Guests on C's site in C (Fd-3m)", "Sc on C's site in different crystals"], "results": {"r²SCAN": {"method": {"name": "r²SCAN supercell at one k-point, searched from several starting structures in PBEsol, corrected for its size, and set against HSE06's band edges, with the energies of the states that are stable or nearly so from a larger supercell of 280 atoms", "program": "VASP 6.6.1 for the supercells and the alignment of the band edges, and our DFT code for the host's permittivities, gap in HSE06 and competing phases, with our own scripts for the search, the relaxations and the size correction", "known_error": "As it's run here, 23 levels of single acceptors were 0.20 eV from measured ones on average, or 48% of their mean depth, and mostly too deep. It gave no value for 1 more, which may be the harder ones. The tests of the method as it's run here weren't blind: the calculation, and our rules for which values count, were refined after results on those cases had been seen, though nothing was fitted to them. With earlier builds and no larger supercell, a blind test missed our pass mark on 15 acceptors, whose depths were 0.20 eV from measured ones on average (75% of the mean depth), and mostly too large. Formation energies were checked only for 8 interstitial 3d metals in Si, and were 0.43 eV (16%) from measured ones on average, and mostly too low.", "formation_energies": "They are VASP's, all lowered by 0.18 eV, which is our DFT code's difference from it on single points at a charge of −1, each with its own elements. That is because VASP's PAW files here are lighter."}, "values": {"host_band_gap_in_HSE06_eV": 5.3, "stable_charges": [2, 1, 0, -1], "transition_levels": [{"charges": "+2/+1", "above_valence_band_eV": 0.03, "below_conduction_band_eV": 5.27}, {"charges": "+1/0", "above_valence_band_eV": 0.91, "below_conduction_band_eV": 4.39}, {"charges": "0/-1", "above_valence_band_eV": 2.18, "below_conduction_band_eV": 3.12}], "formation_energy_with_fermi_level_at_valence_band_top_eV": {"+2": 12.57, "+1": 12.6, "0": 13.51, "-1": 15.69}, "formation_energy_with_fermi_level_in_mid_gap_eV": 13.04, "growth_for_these_energies": {"favours_the_defect": "most", "chemical_potentials_from_elements_at_0_K_eV": {"Sc": -1.45, "C": 0.12}, "in_equilibrium_with": ["solid Sc₃C₄ from the Materials Project"]}, "unpaired_electrons": {"+2": 1, "+1": 0, "0": 1, "-1": 0}, "capture_of_a_carrier": {"charge_before": 0, "captures": "electron", "zero_phonon_line_eV": 3.12, "relaxation_energy_eV": 0.4, "mean_phonon_energy_meV": 83, "huang_rhys_factor": null, "classical_barrier_to_nonradiative_capture_eV": 4.69, "emission_peak_if_radiative_eV": 2.73, "emission_width_at_300_K_eV": 0.44}}, "bader_charges": {"method": "Bader's partition of r²SCAN's density in our DFT code, on VASP's structures and spins, in units of e. They are usually much smaller than formal charges.", "by_the_cell's_charge": {"+2": {"guest": 1.52, "atom_that_it_replaces": 0.0, "nearest_neighbours": [{"element": "C", "count": 4, "mean_charge": -0.29, "in_the_perfect_crystal": 0.0}]}, "+1": {"guest": 1.48, "atom_that_it_replaces": 0.0, "nearest_neighbours": [{"element": "C", "count": 4, "mean_charge": -0.3, "in_the_perfect_crystal": 0.0}]}, "0": {"guest": 1.46, "atom_that_it_replaces": 0.0, "nearest_neighbours": [{"element": "C", "count": 4, "mean_charge": -0.31, "in_the_perfect_crystal": 0.0}]}, "−1": {"guest": 1.44, "atom_that_it_replaces": 0.0, "nearest_neighbours": [{"element": "C", "count": 4, "mean_charge": -0.34, "in_the_perfect_crystal": 0.0}]}}}, "second_code": {"method": "Our DFT code repeated the stable states in r²SCAN as single points on VASP's structures and spins, with its own PAW files and its own energies of the elements. It then searched each for a lower electronic state, with the spin free and the atoms held. The structures, the band edges, any change in a larger supercell and any hydrogen-like estimate are taken from the first calculation, so those aren't checked.", "levels_above_valence_band": {"(+2/+1)": {"VASP_eV": 0.03, "dft_eV": 0.05, "difference_as_percent_of_the_gap": 0.4}, "(+1/0)": {"VASP_eV": 0.91, "dft_eV": 0.92, "difference_as_percent_of_the_gap": 0.2}, "(0/−1)": {"VASP_eV": 2.18, "dft_eV": 2.19, "difference_as_percent_of_the_gap": 0.3}}, "formation_energy_from_the_elements_in_mid_gap": {"VASP_eV": 11.65, "dft_eV": 11.47, "difference_as_percent": -1.5}, "search_by_charge": {"+2": "It found no state more than 0.05 eV lower.", "+1": "It found no state more than 0.05 eV lower.", "0": "It found no state more than 0.05 eV lower.", "−1": "It found no state more than 0.05 eV lower."}}, "g0w0": {"method": "Our DFT code ran G₀W₀ from r²SCAN, without spin–orbit coupling, on the host's own cell, with a k-mesh of 6×6×6, and on the defect's closed shells, with the supercell's 128 sites and one k-point. A closed shell's quasiparticle gives the level with the atoms held, and our own code corrects that for the cell's size, taking its charge as a point. VASP's energy of the relaxation that follows is added where an electron leaves, and subtracted where one arrives. A level that takes several electrons at once is the mean of its steps. These levels weren't converged in the cell's size or checked against measurements, and a d or f level can depend strongly on the functional from which G₀W₀ starts.", "host's_gap_eV": 5.78, "levels": {"(+2/+1)": {"r²SCAN's_level_as_percent_of_HSE06's_gap": 1, "doubt": "Our DFT code warned of this quasiparticle, or it mixes several of r²SCAN's orbitals.", "G₀W₀'s_level_above_its_valence_band_eV": 0.27, "as_percent_of_its_gap": 5, "steps": [{"from_charge": 1, "to_charge": 2, "G₀W₀'s_level_with_the_atoms_held_eV": -0.24, "r²SCAN's_relaxation_energy_in_the_first_supercell_eV": 0.28, "change_in_a_larger_supercell_eV": 0.24}]}, "(+1/0)": {"r²SCAN's_level_as_percent_of_HSE06's_gap": 17, "G₀W₀'s_level_above_its_valence_band_eV": 1.1, "as_percent_of_its_gap": 19, "steps": [{"from_charge": 1, "to_charge": 0, "G₀W₀'s_level_with_the_atoms_held_eV": 1.7, "r²SCAN's_relaxation_energy_in_the_first_supercell_eV": 0.23, "change_in_a_larger_supercell_eV": -0.37}]}, "(0/−1)": {"r²SCAN's_level_as_percent_of_HSE06's_gap": 41, "G₀W₀'s_level_above_its_valence_band_eV": 2.45, "as_percent_of_its_gap": 42, "steps": [{"from_charge": -1, "to_charge": 0, "G₀W₀'s_level_with_the_atoms_held_eV": 2.42, "r²SCAN's_relaxation_energy_in_the_first_supercell_eV": 0.44, "change_in_a_larger_supercell_eV": -0.41}]}}}}, "HSE06": {"method": {"name": "HSE06 supercell at one k-point, with the atoms relaxed from where r²SCAN left them after a search in PBEsol, and corrected for its size, with r²SCAN's changes of energy in a larger supercell of 280 atoms", "program": "Our DFT code, after the semilocal runs in VASP 6.6.1, with our own scripts for the search, the relaxations and the size correction", "known_error": "As it's run here, 22 levels of single acceptors were 0.12 eV from measured ones on average, or 29% of their mean depth. It gave no value for 2 more, which may be the harder ones. The tests of the method as it's run here weren't blind: the calculation, and our rules for which values count, were refined after results on those cases had been seen, though nothing was fitted to them."}, "values": {"host_band_gap_eV": 5.3, "stable_charges": [1, 0, -1], "transition_levels": [{"charges": "+1/0", "above_valence_band_eV": 0.71, "below_conduction_band_eV": 4.59}, {"charges": "0/-1", "above_valence_band_eV": 2.01, "below_conduction_band_eV": 3.29}], "capture_of_a_carrier": {"charge_before": 0, "captures": "electron", "zero_phonon_line_eV": 3.29, "relaxation_energy_eV": 0.43, "mean_phonon_energy_meV": 82, "huang_rhys_factor": null, "classical_barrier_to_nonradiative_capture_eV": 4.75, "emission_peak_if_radiative_eV": 2.86, "emission_width_at_300_K_eV": 0.46}}}, "DD-RSH-CAM": {"method": {"name": "DD-RSH-CAM supercell at one k-point, with the atoms relaxed from where r²SCAN left them after a search in PBEsol, and corrected for its size, with r²SCAN's changes of energy in a larger supercell of 280 atoms", "program": "Our DFT code, after the semilocal runs in VASP 6.6.1, with our own scripts for the search, the relaxations and the size correction", "known_error": "As it's run here, 20 levels of single acceptors were 0.53 eV from measured ones on average, or 122% of their mean depth, and mostly too deep. We count that as a miss. It gave no value for 4 more, which may be the harder ones. The tests of the method as it's run here weren't blind: the calculation, and our rules for which values count, were refined after results on those cases had been seen, though nothing was fitted to them."}, "values": {"host_band_gap_eV": 5.56, "stable_charges": [2, 1, 0, -1], "transition_levels": [{"charges": "+2/+1", "above_valence_band_eV": 0.05, "below_conduction_band_eV": 5.51}, {"charges": "+1/0", "above_valence_band_eV": 0.91, "below_conduction_band_eV": 4.65}, {"charges": "0/-1", "above_valence_band_eV": 2.21, "below_conduction_band_eV": 3.35}], "capture_of_a_carrier": {"charge_before": 0, "captures": "electron", "zero_phonon_line_eV": 3.35, "relaxation_energy_eV": 0.44, "mean_phonon_energy_meV": 83, "huang_rhys_factor": null, "classical_barrier_to_nonradiative_capture_eV": 4.76, "emission_peak_if_radiative_eV": 2.9, "emission_width_at_300_K_eV": 0.47}}}}, "formation_energy_from_the_elements_in_mid_gap": {"about": "The guest comes from its element at 0 K, and any atom that it replaces returns to its own, so no compound limits their chemical potentials. The Fermi level is in the middle of HSE06's gap, and each method has its own lowest charge there. The elements have r²SCAN's structures and magnetic orders in each method, but for weak moments and moves worth under 0.05 eV, and any change that r²SCAN found in a larger supercell is added in each, except as the notes on HSE06 say. Unless it's noted otherwise, the r²SCAN and rev-vdW-DF2 values are VASP's, shifted by our DFT code's difference from it on single points in r²SCAN. The HSE06 value comes from the same code and supercells as its levels, with no dispersion forces. The rev-vdW-DF2 value comes from single points in VASP on r²SCAN's structures and spins, at each charge within 0.5 eV of the lowest in r²SCAN. HSE06's and rev-vdW-DF2's formation energies haven't been checked against measurements. HSE06's value rests on elemental Sc, and a hybrid is poorly suited to a metal with partly filled d bands.", "r²SCAN": {"program": "VASP, shifted towards our DFT code", "charge": -1, "energy_eV": 11.47}, "HSE06": {"program": "our DFT code", "charge": -1, "energy_eV": 11.53, "by_charge_with_fermi_level_at_valence_band_top_eV": {"+1": 11.45, "0": 12.16, "−1": 14.18}}, "rev-vdW-DF2": {"program": "VASP, shifted towards our DFT code", "charge": -1, "energy_eV": 11.21}, "agreement": {"on_the_sign": "they agree", "spread_eV": 0.32, "spread_as_percent_of_the_mean_size": 3}}, "explaining_quantities": {"about": "These are for the first supercell, and the charges that came out stable, except those whose energy is only an estimate. Each functional relaxes from the last one's structure, and stops once it's predicted to gain under 8 meV more (16 in r²SCAN, after its first step), so distances may be a few hundredths of an Å off its own minimum, or still the last one's. One k-point can split bonds that should be equal, by as much as 6% for a soft centre in a narrow gap, and so a splitting of that size doesn't show a real distortion. A guest's move off its site may be false too. Orbitals are Kohn–Sham ones at the supercell's one k-point, which misses the band edges, and count from that functional's own valence-band top with no correction for the cell's charge, so they aren't transition levels. The nearest atoms needn't all be bonded.", "host_band_edges_on_r²SCAN's_structure_with_the_mean_potentials_aligned": {"r²SCAN": {"valence_band_top_eV": 0.0, "conduction_band_bottom_eV": 4.33}, "HSE06": {"valence_band_top_eV": -0.6, "conduction_band_bottom_eV": 4.7}}, "host_static_permittivity_in_r²SCAN_principal_values": [5.8, 5.8, 5.8], "r²SCAN": {"moments_and_shares": "within VASP's atomic spheres", "nearest_atoms_of_the_replaced_atom_Å": {"C": [1.54, 1.54, 1.54, 1.54]}, "by_charge": {"+2": {"nearest_atoms_Å": {"C": [1.83, 1.83, 2.0, 2.06, 2.28, 2.28]}, "guest_off_its_site_Å": 0.44, "largest_move_of_a_host_atom_Å": 0.5, "the_cell's_moment_μB": 1, "moment_on_the_guest_μB": 0.19, "highest_filled_orbital": {"eV": -0.31, "percent_on_the_guest": 29}, "lowest_empty_orbital": {"eV": 0.33, "percent_on_the_guest": 31}}, "+1": {"nearest_atoms_Å": {"C": [1.82, 1.83, 1.98, 1.99]}, "guest_off_its_site_Å": 0.44, "largest_move_of_a_host_atom_Å": 0.49, "the_cell's_moment_μB": 0, "highest_filled_orbital": {"eV": 0.08, "percent_on_the_guest": 36}, "lowest_empty_orbital": {"eV": 1.12, "percent_on_the_guest": 25}}, "0": {"nearest_atoms_Å": {"C": [1.84, 1.84, 1.9, 2.03, 2.26, 2.27]}, "guest_off_its_site_Å": 0.39, "largest_move_of_a_host_atom_Å": 0.46, "the_cell's_moment_μB": 1, "moment_on_the_guest_μB": 0.25, "highest_filled_orbital": {"eV": 0.8, "percent_on_the_guest": 29}, "lowest_empty_orbital": {"eV": 1.81, "percent_on_the_guest": 35}}, "-1": {"nearest_atoms_Å": {"C": [1.86, 1.86, 1.9, 1.91]}, "largest_move_of_a_host_atom_Å": 0.38, "the_cell's_moment_μB": 0, "highest_filled_orbital": {"eV": 1.46, "percent_on_the_guest": 37}, "lowest_empty_orbital": {"eV": 4.94, "percent_on_the_guest": 27}}}}, "HSE06": {"moments_and_shares": "Hirshfeld's and Voronoi's, in our DFT code", "nearest_atoms_of_the_replaced_atom_Å": {"C": [1.54, 1.54, 1.54, 1.54]}, "by_charge": {"+1": {"nearest_atoms_Å": {"C": [1.82, 1.82, 2.0, 2.0, 2.27, 2.27, 2.28, 2.28]}, "guest_off_its_site_Å": 0.47, "largest_move_of_a_host_atom_Å": 0.5, "the_cell's_moment_μB": 0, "highest_filled_orbital": {"eV": 0.17, "percent_on_the_guest": 18}, "lowest_empty_orbital": {"eV": 1.87, "percent_on_the_guest": 11}}, "0": {"nearest_atoms_Å": {"C": [1.84, 1.84, 1.91, 2.03, 2.26, 2.26]}, "guest_off_its_site_Å": 0.4, "largest_move_of_a_host_atom_Å": 0.47, "the_cell's_moment_μB": 1, "moment_on_the_guest_μB": 0.16, "highest_filled_orbital": {"eV": 0.87, "percent_on_the_guest": 14}, "lowest_empty_orbital": {"eV": 2.61, "percent_on_the_guest": 16}}, "-1": {"nearest_atoms_Å": {"C": [1.86, 1.87, 1.9, 1.91]}, "largest_move_of_a_host_atom_Å": 0.38, "the_cell's_moment_μB": 0, "highest_filled_orbital": {"eV": 1.51, "percent_on_the_guest": 18}, "lowest_empty_orbital": {"eV": 5.93, "percent_on_the_guest": 9}}}}, "DD-RSH-CAM": {"moments_and_shares": "Hirshfeld's and Voronoi's, in our DFT code", "nearest_atoms_of_the_replaced_atom_Å": {"C": [1.54, 1.54, 1.54, 1.54]}, "by_charge": {"+2": {"nearest_atoms_Å": {"C": [1.82, 1.83, 2.0, 2.1, 2.26, 2.26]}, "guest_off_its_site_Å": 0.47, "largest_move_of_a_host_atom_Å": 0.5, "the_cell's_moment_μB": 1, "moment_on_the_guest_μB": 0.16, "highest_filled_orbital": {"eV": -0.37, "percent_on_the_guest": 13}, "lowest_empty_orbital": {"eV": 1.51, "percent_on_the_guest": 16}}, "+1": {"nearest_atoms_Å": {"C": [1.83, 1.82, 2.0, 2.0, 2.27, 2.27, 2.28, 2.28]}, "guest_off_its_site_Å": 0.47, "largest_move_of_a_host_atom_Å": 0.5, "the_cell's_moment_μB": 0, "highest_filled_orbital": {"eV": 0.14, "percent_on_the_guest": 18}, "lowest_empty_orbital": {"eV": 2.3, "percent_on_the_guest": 10}}, "0": {"nearest_atoms_Å": {"C": [1.84, 1.84, 1.91, 2.03, 2.26, 2.26]}, "guest_off_its_site_Å": 0.4, "largest_move_of_a_host_atom_Å": 0.47, "the_cell's_moment_μB": 1, "moment_on_the_guest_μB": 0.15, "highest_filled_orbital": {"eV": 0.84, "percent_on_the_guest": 13}, "lowest_empty_orbital": {"eV": 3.04, "percent_on_the_guest": 15}}, "-1": {"nearest_atoms_Å": {"C": [1.86, 1.86, 1.9, 1.91]}, "largest_move_of_a_host_atom_Å": 0.38, "the_cell's_moment_μB": 0, "highest_filled_orbital": {"eV": 1.48, "percent_on_the_guest": 17}, "lowest_empty_orbital": {"eV": 6.21, "percent_on_the_guest": 7}}}}}, "structure": {"host": {"relaxed_in": "r²SCAN", "relaxed_by": "our DFT code", "origin_choice": 2, "cell": {"a": 3.56}, "sites": [["C", "8a", 0.125, 0.125, 0.125]], "starting_structure": "a measured one from the Crystallography Open Database"}, "defect_in_r²SCAN": {"supercell_vectors_Å": [[7.119, -7.119, 0.0], [7.119, 0.0, 7.119], [0.0, -7.119, 7.119]], "the_16_nearest_atoms_from_the_guest_by_charge_Å": {"+2": [["C", -0.65, 1.19, 1.24], ["C", -0.65, -1.24, -1.19], ["C", 1.43, -0.99, 0.98], ["C", 1.5, 1.0, -1.0], ["C", -1.38, 1.82, 0.07], ["C", -1.37, -0.07, -1.82], ["C", -1.36, 0.01, 1.87], ["C", -1.36, -1.87, -0.02], ["C", 0.44, 1.76, -1.76], ["C", -2.24, 0.85, -0.85], ["C", -2.23, -0.9, 0.9], ["C", 0.45, -1.81, 1.81], ["C", 0.47, 1.82, 1.87], ["C", 0.47, -1.88, -1.82], ["C", -0.45, 2.66, -0.85], ["C", -0.45, 0.85, -2.66]], "+1": [["C", -0.64, -1.22, -1.2], ["C", -0.64, 1.2, 1.22], ["C", 1.44, 0.96, -0.96], ["C", 1.44, -0.98, 0.97], ["C", -1.36, -0.05, -1.83], ["C", -1.36, 1.84, 0.05], ["C", -1.36, -1.85, -0.03], ["C", -1.36, 0.03, 1.85], ["C", -2.22, 0.87, -0.86], ["C", -2.22, -0.88, 0.88], ["C", 0.47, 1.78, -1.78], ["C", 0.46, -1.8, 1.8], ["C", 0.47, -1.85, -1.83], ["C", 0.47, 1.84, 1.85], ["C", -0.44, 0.87, -2.67], ["C", -0.44, 2.68, -0.87]], "0": [["C", -0.76, 1.33, 1.02], ["C", -0.76, -1.02, -1.33], ["C", 1.43, -0.89, 0.88], ["C", 1.31, 1.09, -1.1], ["C", -1.48, 0.19, 1.7], ["C", -1.48, -1.7, -0.19], ["C", 0.39, -1.67, 1.66], ["C", -1.47, 1.97, -0.11], ["C", -1.47, 0.11, -1.98], ["C", -2.33, -0.74, 0.73], ["C", 0.34, 1.98, 1.69], ["C", 0.34, -1.7, -1.98], ["C", -0.54, -0.74, 2.53], ["C", -0.54, -2.54, 0.73], ["C", 2.16, 0.12, 1.66], ["C", -2.32, 1.02, -1.02]], "-1": [["C", -0.99, 1.09, 1.13], ["C", -0.99, -1.13, -1.09], ["C", 1.19, 1.04, -1.04], ["C", 1.17, -1.07, 1.06], ["C", -1.71, 1.8, 0.05], ["C", -1.71, -0.05, -1.8], ["C", -1.71, 0.02, 1.83], ["C", -1.71, -1.84, -0.02], ["C", 0.14, 1.79, -1.79], ["C", 0.08, 1.8, 1.83], ["C", 0.08, -1.83, -1.8], ["C", 0.14, -1.82, 1.82], ["C", 1.92, 1.79, -0.01], ["C", 1.92, 0.01, -1.79], ["C", 1.91, -0.04, 1.82], ["C", 1.91, -1.82, 0.04]]}}}, "notes": {"on all the methods": ["Charges from +3 to −2 were calculated, in a supercell of 128 atoms whose images lie 10.1 Å apart. There, at one mean-value k-point, away from Γ, VASP relaxed 77 defect structures with PBEsol, and then, with r²SCAN, the best at each charge that the defect held. A relaxation stops, often at its first step in the second functional, once it is predicted to gain under 4 meV more in the first or 8 meV in the second (16 after its first step), and that gain is counted. One that runs out of steps may have up to 50 meV left. The size correction (after Kumagai and Oba) uses a static permittivity of 5.8. Of the structures in PBEsol, 48 began from random distortions, at charges of +2, +1, 0 and −1. Where PBEsol left other forms near the best there, the lowest few were relaxed in r²SCAN too. That stage, with its finds carried to nearby charges, lowered the first supercell's own state by 0.86 eV at +3, 0.28 eV at +2 and 0.45 eV at +1. Since the first supercell's size can decide between close structures, one more of them, at a charge of −1, was relaxed in r²SCAN in a larger one too. No clearly lower state came of that.", "Only the nearest neighbours are listed, so longer bonds may be left out.", "Every value leaves out spin–orbit coupling, which in r²SCAN hardly changes the host's gap.", "The host was relaxed with its symmetry kept. On a coarser k-mesh that both codes took, VASP's gap with the supercell's PAW files differs from our DFT code's in HSE06 by −0.018 eV (−0.3%), and in DD-RSH-CAM by −0.009 eV (−0.2%).", "DD-RSH-CAM's share of exact exchange comes from the electronic permittivity in r²SCAN, and wasn't made self-consistent. Fitted to the screening in the random-phase approximation on r²SCAN's bands, its inverse range is 1.68 Å⁻¹.", "The search can still miss a lower structure. In 91 settled defects of a random sample, twelve further random starting structures at each charge that they held lowered the least energy at some Fermi level by over 0.1 eV in 11, in r²SCAN's first supercell. The median of those falls was 0.4 eV (17% of the gap), and the largest 1.9 eV. Counting unstable charges too, 27 of 424 states fell by over 0.1 eV. This record's values include no such further random structures.", "At a charge of +2 and +1, the stage with random starts replaced the search's earlier state, for a gain of under 0.5 eV. That earlier state didn't go on to any larger supercell or hybrid, where it could be the lower. ", "To scale any error here, 0.1 eV is 1.9% of this crystal's gap in HSE06. The tests and other runs of ours that the methods' notes cite mostly used earlier builds of the programs."], "on r²SCAN": ["Aligned by the mean electrostatic potential, HSE06's valence-band top lies 0.60 eV below r²SCAN's, and its conduction-band bottom 0.38 eV above r²SCAN's, whose gap is 4.33 eV with the supercell's settings. Unless it is said below, a deep level stays put while those edges move, so its depth changes by that edge's shift.", "With r²SCAN, VASP also relaxed the states that are stable or nearly so in a larger supercell, of 280 atoms whose images lie 12.8 Å apart, and corrected them likewise. That changed their energies by 0.00 eV at +2, +0.31 eV at +1, −0.06 eV at 0 and −0.46 eV at −1. The results include those changes, while the structures are the first cell's. Any other charge takes the change of the nearest one that was repeated. Counting from the valence-band top, the first cell alone gave (+1/0) at 1.28 eV; (0/−1) at 2.59 eV. A still larger cell might move (+2/+1), (+1/0), (0/−1) and the formation energy by up to as much again, either way. For the charge +2 the larger cell seems to have fallen into a lower form. Relaxed again in r²SCAN from DD-RSH-CAM's structure, the first cell reaches a like one, 0.08 eV below its earlier state. So at that charge r²SCAN's structure, orbitals and any capture are that form's, as are any single points on it, while its energy is still the larger cell's.", "At a charge of −1, it has 4 C at 1.86 to 1.91 Å, where C had 4 C at 1.54 Å. At a charge of 0, with one unpaired electron and 72% of the atoms' spin on one Sc and two C, it has 4 C at 1.84 to 2.03 Å, where C had 4 C at 1.54 Å, and lies 0.4 Å off the site. At a charge of +1, it has 4 C at 1.82 to 1.99 Å, where C had 4 C at 1.54 Å, and lies 0.4 Å off the site. At a charge of +2, with one unpaired electron and 68% of the atoms' spin on one C and one Sc, it has 4 C at 1.83 to 2.06 Å, where C had 4 C at 1.54 Å, and lies 0.4 Å off the site.", "At a charge of 0 the defect can capture an electron from the conduction-band bottom, which frees 3.12 eV. The atoms then move, by 2.3 amu^½ Å in mass-weighted distance, and give 0.40 eV to phonons, so the emission peaks at 2.73 eV. That relaxation includes its change of +0.10 eV from the first supercell to the larger one in r²SCAN, since that cell changed the two charges' energies unequally. By the forces that set off that motion, the phonons' mean energy is 83 meV. That makes the band 0.43 eV wide at half its height in the cold, and 0.44 eV at 300 K. The two states' parabolas cross 4.7 eV up, which is the classical barrier to capture without light. Any error in HSE06's gap passes into these energies. Stiff modes rule the phonons' mean energy, and far softer ones the atoms' motion, so that Huang–Rhys factor can't be trusted. In our tests of an earlier version of this method in GaN, emission peaks were 0.15 to 0.9 eV too low, or 4 to 26% of its gap.", "Where Sc has a partly filled d or f shell, its levels are less sure, since r²SCAN misplaces such a shell. That near the valence-band top, and at so high a charge, (+2/+1) may not lie in the gap at all, given the error of the correction for the cell's size.", "With the Fermi level at the valence-band top, the formation energy is 13.67 eV at a charge of +3 and 22.41 eV at −2. By these runs those charges are never stable, and in a larger cell the defect may not keep them.", "The supercell's shape and volume were held, and the strain around this Sc reaches its images, so the formation energies may be too high or too low.", "The size correction reaches 1.5 eV in the first supercell, so the energy at a charge of +2 is less sure. The level (+2/+1) lies inside r²SCAN's own valence band, and would leave the gap if it moved with that edge to HSE06's. HSE06 often makes so wide a gap too narrow, by a few tenths of an eV or, in the widest, by over 2 eV, so levels may lie further from one edge or both than is given, and one just inside the true gap may be missed. The edges' error also passes into the formation energies of charged states, and of those with a shallow or localised carrier.", "The chemical potentials rest on energies at 0 K in r²SCAN, by our DFT code, of the elements, the host and any competing phases, each relaxed within its symmetry and searched for lower magnetic states in small cells. Those phases were picked from lists of known and predicted crystals by earlier calculations and learned potentials' estimates, so one may have been missed. Unmeasured cells that seem to be only the host with a little of the guest weren't counted.", "Carbon's chemical potential is diamond's own, counted from graphite."], "on HSE06": ["Our DFT code then relaxed the perfect cell and eight of the defect's structures in HSE06, on the same lattice. The perfect cell's atoms hardly moved. The valence-band top is the perfect cell's highest level, moved by HSE06's step from its k-point to the true top, and the gap of 5.3 eV is HSE06's by our DFT code.", "At each structure's end our DFT code searched for a lower electronic state, with the net spin free. The atoms were held in that search, so it can miss a state that is lower only once they have moved. For the states that count it found none more than 0.03 eV lower.", "With r²SCAN, VASP also relaxed the states that are stable or nearly so in a larger supercell, of 280 atoms whose images lie 12.8 Å apart, and corrected them likewise. That changed their energies by 0.00 eV at +2, +0.31 eV at +1, −0.06 eV at 0 and −0.46 eV at −1. HSE06 wasn't run in that cell, and its energies at those charges are given the same changes. A still larger cell might move a level by up to as much again, either way. Any other charge takes the change of the nearest one that was repeated. An exception is a charge of +2, where HSE06's energy is changed by +0.07 eV instead. There the larger cell seems to have fallen into a lower form that HSE06's cell already has, and whose gain would otherwise count twice. Relaxed in r²SCAN from HSE06's structure, and corrected likewise, the first cell too ends below its earlier energy, by at least the part that is left out.", "As the Fermi level rises through the gap, the defect's charge goes from +1 to 0, then −1. (+1/0) lies 0.71 eV above the valence-band top and 4.59 eV below the conduction-band bottom. (0/−1) lies 2.01 eV above the valence-band top and 3.29 eV below the conduction-band bottom.", "Counting from the valence-band top, the study from r²SCAN's energies, in the same gap, has (+2/+1) at 0.03 eV; (+1/0) at 0.91 eV; (0/−1) at 2.18 eV.", "At a charge of −1, it has 4 C at 1.86 to 1.91 Å, where C had 4 C at 1.54 Å. At a charge of 0, with one unpaired electron and 61% of the atoms' spin on two C and one Sc, it has 4 C at 1.84 to 2.03 Å, where C had 4 C at 1.54 Å, and lies 0.4 Å off the site. At a charge of +1, it has 4 C at 1.82 to 2.00 Å, where C had 4 C at 1.54 Å, and lies 0.5 Å off the site.", "The defect's own relaxation in HSE06 gained 0.02 eV at +3, 0.08 eV at +2, 0.01 eV at +1, 0.01 eV at 0, 0.01 eV at −1 and 0.01 eV at −2.", "At a charge of 0 the defect can capture an electron from the conduction-band bottom, which frees 3.29 eV. The atoms then move, by 2.3 amu^½ Å in mass-weighted distance, and give 0.43 eV to phonons, so the emission peaks at 2.86 eV. That relaxation includes its change of +0.10 eV from the first supercell to the larger one in r²SCAN, since that cell changed the two charges' energies unequally. By the forces that set off that motion, the phonons' mean energy is 82 meV. That makes the band 0.44 eV wide at half its height in the cold, and 0.46 eV at 300 K. The two states' parabolas cross 4.7 eV up, which is the classical barrier to capture without light. Any error in HSE06's gap passes into these energies. Stiff modes rule the phonons' mean energy, and far softer ones the atoms' motion, so that Huang–Rhys factor can't be trusted. This hybrid's light, as it's calculated here, wasn't checked against measurement.", "Where Sc has a partly filled d or f shell, its levels are less sure, since its starting structures and spins come from semilocal functionals, and a hybrid too can misplace such a shell.", "HSE06 often makes so wide a gap too narrow, by a few tenths of an eV or, in the widest, by over 2 eV, so levels may lie further from one edge or both than is given, and one just inside the true gap may be missed."], "on DD-RSH-CAM": ["Our DFT code then relaxed the perfect cell and eight of the defect's structures in DD-RSH-CAM, on the same lattice. The perfect cell's atoms hardly moved. The valence-band top is the perfect cell's highest level, moved by DD-RSH-CAM's step from its k-point to the true top, and the gap of 5.6 eV is DD-RSH-CAM's by our DFT code. DD-RSH-CAM's share of exact exchange falls from 100% at short range to 17% at long range, which is the inverse of the crystal's electronic permittivity, and is half way between at 0.3 Å.", "At each structure's end our DFT code searched for a lower electronic state, with the net spin free. The atoms were held in that search, so it can miss a state that is lower only once they have moved. For the states that count it found none more than 0.03 eV lower.", "With r²SCAN, VASP also relaxed the states that are stable or nearly so in a larger supercell, of 280 atoms whose images lie 12.8 Å apart, and corrected them likewise. That changed their energies by 0.00 eV at +2, +0.31 eV at +1, −0.06 eV at 0 and −0.46 eV at −1. DD-RSH-CAM wasn't run in that cell, and its energies at those charges are given the same changes. A still larger cell might move a level by up to as much again, either way. Any other charge takes the change of the nearest one that was repeated. An exception is a charge of +2, where DD-RSH-CAM's energy is changed by +0.07 eV instead. There the larger cell seems to have fallen into a lower form that DD-RSH-CAM's cell already has, and whose gain would otherwise count twice. Relaxed in r²SCAN from DD-RSH-CAM's structure, and corrected likewise, the first cell too ends below its earlier energy, by at least the part that is left out.", "As the Fermi level rises through the gap, the defect's charge goes from +2 to +1, then 0, then −1. (+2/+1) lies 0.05 eV above the valence-band top and 5.51 eV below the conduction-band bottom. (+1/0) lies 0.91 eV above the valence-band top and 4.65 eV below the conduction-band bottom. (0/−1) lies 2.21 eV above the valence-band top and 3.35 eV below the conduction-band bottom.", "Counting from the valence-band top, the study from r²SCAN's energies, in HSE06's gap of 5.3 eV, has (+2/+1) at 0.03 eV; (+1/0) at 0.91 eV; (0/−1) at 2.18 eV. That puts (+2/+1) 5.27 eV, (+1/0) 4.39 eV and (0/−1) 3.12 eV below HSE06's conduction-band bottom.", "At a charge of −1, it has 4 C at 1.86 to 1.91 Å, where C had 4 C at 1.54 Å. At a charge of 0, with one unpaired electron and 61% of the atoms' spin on two C and one Sc, it has 4 C at 1.84 to 2.03 Å, where C had 4 C at 1.54 Å, and lies 0.4 Å off the site. At a charge of +1, it has 4 C at 1.82 to 2.00 Å, where C had 4 C at 1.54 Å, and lies 0.5 Å off the site. At a charge of +2, with one unpaired electron and 41% of the atoms' spin on one C, it has 4 C at 1.82 to 2.10 Å, where C had 4 C at 1.54 Å, and lies 0.5 Å off the site.", "The defect's own relaxation in DD-RSH-CAM gained 0.02 eV at +3, 0.09 eV at +2, 0.01 eV at +1, 0.01 eV at 0, 0.01 eV at −1 and 0.01 eV at −2.", "At a charge of 0 the defect can capture an electron from the conduction-band bottom, which frees 3.35 eV. The atoms then move, by 2.3 amu^½ Å in mass-weighted distance, and give 0.44 eV to phonons, so the emission peaks at 2.90 eV. That relaxation includes its change of +0.10 eV from the first supercell to the larger one in r²SCAN, since that cell changed the two charges' energies unequally. By the forces that set off that motion, the phonons' mean energy is 83 meV. That makes the band 0.45 eV wide at half its height in the cold, and 0.47 eV at 300 K. The two states' parabolas cross 4.8 eV up, which is the classical barrier to capture without light. Any error in DD-RSH-CAM's gap passes into these energies. Stiff modes rule the phonons' mean energy, and far softer ones the atoms' motion, so that Huang–Rhys factor can't be trusted. This hybrid's light, as it's calculated here, wasn't checked against measurement.", "Where Sc has a partly filled d or f shell, its levels are less sure, since its starting structures and spins come from semilocal functionals, and a hybrid too can misplace such a shell. That near the valence-band top, and at so high a charge, (+2/+1) may not lie in the gap at all, given the error of the correction for the cell's size."]}, "run_times": ["HSE06 single point, with a search for lower states, in our DFT code (128 atoms): 159 s on 8 vCPUs (AMD EPYC).", "HSE06 relaxation, with a search for lower states, in our DFT code (128 atoms): 114 s on 8 vCPUs (AMD EPYC).", "HSE06 band edges of the host in our DFT code (2 atoms): 4 s on 16 vCPUs (AMD EPYC).", "HSE06 relaxation, with a search for lower states, in our DFT code, 8 runs (128 atoms): 13 to 33 s each on one H200.", "DD-RSH-CAM single point, with a search for lower states, in our DFT code (128 atoms): 202 s on 8 vCPUs (AMD EPYC).", "DD-RSH-CAM relaxation, with a search for lower states, in our DFT code (128 atoms): 118 s on 8 vCPUs (AMD EPYC).", "DD-RSH-CAM band edges of the host in our DFT code (2 atoms): 6 s on 16 vCPUs (AMD EPYC).", "DD-RSH-CAM relaxation, with a search for lower states, in our DFT code, 8 runs (128 atoms): 19 to 50 s each on one H200.", "HSE06 single point, with a search for lower states, in our DFT code (128 atoms): 8 s on one H200.", "DD-RSH-CAM single point, with a search for lower states, in our DFT code (128 atoms): 10 s on one H200.", "HSE06 single point of a reference in our DFT code, 2 runs (2 to 4 atoms): 16 to 38 s each on 8 vCPUs (AMD EPYC, Intel Xeon).", "r²SCAN single point, with a search for lower states, in our DFT code, 5 runs (128 atoms): 28 to 103 s each on 8 vCPUs (AMD EPYC, Intel Xeon).", "r²SCAN single point of a reference in our DFT code, 2 runs (2 to 4 atoms): 4 to 13 s each on 8 vCPUs (AMD EPYC).", "G₀W₀ of the host in our DFT code (2 atoms): 8 s on 16 vCPUs (AMD EPYC).", "G₀W₀ of a doped supercell in our DFT code, 2 runs (128 atoms): 35 to 76 s each on 16 vCPUs (AMD EPYC)."]}